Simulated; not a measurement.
{"formula": "Y4PdAg2Al", "space_group": "R-3m", "property": "relaxed structure and formation energy", "method": {"name": "r²SCAN", "program": "dft", "known_error": "On alloys and other crystals with few anions or none in our tests, it missed measured formation enthalpies by 0.05 eV per atom and volumes by 1.5% on average. Its competing phases and elements may have used any of our builds. Put on one zero, their energies agreed within 0.13 meV per atom in nine of ten, but about one magnetic run in fifty ended in another state."}, "notes": ["A learned potential took the relaxation's first steps, and DFT finished it. No distortion of lower symmetry was looked for, except any that an order of spins or orbitals brings, so the crystal may be unstable against one.", "The hull is built from a list of measured and predicted phases of these elements, in the same method. Most of those were relaxed by a learned potential and then loosely by DFT, which in a few left the potential's cell as it was.", "In our tests the cohesive energies of 22 transition metals missed by 0.4 eV per atom on average, and a compound carries its elements' errors in proportion.", "The states at the Fermi level are averaged over about 0.1 eV.", "A label such as Y1 counts that element's sites, in the structure's order.", "The formation energy is relative to hcp Y (ferromagnetic in r²SCAN, unlike the real metal; the moments lower that metal by about 40 meV per Y atom), fcc Pd (ferromagnetic in r²SCAN, unlike the real metal; the moments lower that metal by about 10 meV per Pd atom), fcc Ag and fcc Al.", "Our list of phases has no other structure of this formula, so none was compared."], "values": {"formation_energy_eV_per_atom": -0.502, "energy_above_hull_meV_per_atom": 12, "cohesive_energy_eV_per_atom": 4.24, "band_gap_eV": 0.0, "states_at_fermi_level_per_eV_per_atom": 0.65, "unenhanced_sommerfeld_coefficient_mJ_per_K2_per_mol_of_atoms": 1.52, "density_g_per_cm3": 6.3, "volume_Å3_per_atom": 23.2, "magnetic_order": "none", "dimensions_of_bonding": 3, "is_polar": false, "nearest_neighbours_Å": {"Y–Pd": 3.0, "Y–Ag": 3.03, "Y–Al": 3.15}, "neighbours": {"Y1": "1 Pd at 3.00 Å, 4 Ag (3 at 3.03 and 1 at 3.06 Å), 3 Al at 3.15 Å and 3 Y at 3.57 Å", "Y2": "3 Pd at 3.08 Å, 1 Al at 3.20 Å, 4 Ag (1 at 3.20 and 3 at 3.21 Å) and 6 Y (3 at 3.50 and 3 at 3.57 Å)", "Pd": "8 Y (2 at 3.00 and 6 at 3.08 Å) [cube]", "Ag": "8 Y at 3.03 to 3.21 Å and 3 Al at 3.50 Å", "Al": "8 Y (6 at 3.15 and 2 at 3.20 Å) and 6 Ag at 3.50 Å"}, "shortest_distances_of_other_pairs_Å": {"Pd–Ag": 3.7}, "lowest_mixture_of_other_formulas": [{"formula": "YAg", "space_group": "Pm-3m", "share_of_atoms": 0.5, "formation_energy_eV_per_atom": -0.323, "structure_is_from": "the Materials Project"}, {"formula": "Y4PdAl", "space_group": "F-43m", "share_of_atoms": 0.25, "formation_energy_eV_per_atom": -0.494, "structure_is_by_analogy": true}, {"formula": "YPdAl", "space_group": "Pnma", "share_of_atoms": 0.25, "formation_energy_eV_per_atom": -0.916, "structure_is_from": "the Materials Project"}], "energy_above_that_mixture_meV_per_atom": 12}, "structure": {"cell": {"a": 5.079, "c": 24.925}, "sites": [["Y", "6c", 0, 0, 0.1202], ["Y", "6c", 0, 0, 0.3716], ["Pd", "3a", 0, 0, 0], ["Ag", "6c", 0, 0, 0.243], ["Al", "3b", 0, 0, 0.5]], "relaxed_in": "r²SCAN", "before_relaxation": {"source": "a calculated one from the Alexandria database", "space_group": "R-3m", "cell": {"a": 5.107, "c": 24.982}, "sites": [["Y", "6c", 0, 0, 0.1207], ["Y", "6c", 0, 0, 0.372], ["Pd", "3a", 0, 0, 0], ["Ag", "6c", 0, 0, 0.2432], ["Al", "3b", 0, 0, 0.5]]}}, "notes_on_the_results": {"notes": ["No lower state came from starting with parallel or opposed spins."]}, "run_times": {"relaxation_and_ground_state": ["The learned potential PET-MAD, first guess at the structure, which DFT may not use (8 atoms): 10 s on 4 vCPUs (AMD EPYC).", "r²SCAN single point, 11 runs: from 5 s (8 atoms, 196 k-points, light settings) to 23 s (16 atoms, 98 k-points, spin-polarised, light settings) on 4 vCPUs (AMD EPYC), summing to 2.4 min.", "r²SCAN relaxation (8 atoms, 242 k-points, 5 steps): 10 s on 16 vCPUs (AMD EPYC).", "r²SCAN single point with band energies (8 atoms, 256 k-points, bands at 150 k-points): 12 s on 16 vCPUs (AMD EPYC).", "Together these used 16 vCPU-minutes."]}}